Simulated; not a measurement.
{"formula": "ScCu2Zn9", "space_group": "P6/mmm", "property": "relaxed structure and formation energy", "method": {"name": "r²SCAN", "program": "dft", "known_error": "On alloys and other crystals with few anions or none in our tests, it missed measured formation enthalpies by 0.05 eV per atom and volumes by 1.5% on average. Its competing phases and elements may have used any of our builds. Put on one zero, their energies agreed within 0.13 meV per atom in nine of ten, but about one magnetic run in fifty ended in another state."}, "notes": ["A learned potential took the relaxation's first steps, and DFT finished it. No distortion of lower symmetry was looked for, except any that an order of spins or orbitals brings, so the crystal may be unstable against one.", "The hull is built from a list of measured and predicted phases of these elements, in the same method. Most of those were relaxed by a learned potential and then loosely by DFT, which in a few left the potential's cell as it was.", "In our tests the cohesive energies of 22 transition metals missed by 0.4 eV per atom on average, and a compound carries its elements' errors in proportion.", "The states at the Fermi level are averaged over about 0.1 eV.", "A label such as Zn1 counts that element's sites, in the structure's order.", "The formation energy is relative to hcp Sc (ferromagnetic in r²SCAN, unlike the real metal; the moments lower that metal by about 40 meV per Sc atom), fcc Cu and hcp Zn."], "caution": "Some of these results are doubtful; see the notes after them.", "values": {"formation_energy_eV_per_atom": -0.142, "energy_above_hull_meV_per_atom": 60, "cohesive_energy_eV_per_atom": 2.23, "band_gap_eV": 0.0, "states_at_fermi_level_per_eV_per_atom": 0.23, "unenhanced_sommerfeld_coefficient_mJ_per_K2_per_mol_of_atoms": 0.54, "density_g_per_cm3": 7.33, "volume_Å3_per_atom": 14.36, "magnetic_order": "ferromagnetic", "kind_of_order_is_decided_in_this_method": true, "net_moment_μB_per_formula_unit": 0.19, "dimensions_of_bonding": 3, "is_polar": false, "nearest_neighbours_Å": {"Cu–Zn": 2.41, "Sc–Sc": 2.85}, "neighbours": {"Sc": "2 Sc at 2.85 Å and 12 Zn at 2.99 Å", "Cu": "9 Zn (3 at 2.41 and 6 at 2.62 Å) and 2 Cu at 2.85 Å", "Zn1": "2 Cu at 2.41 Å (180° apart) and 10 Zn (8 at 2.71 and 2 at 2.85 Å) [cuboctahedron]", "Zn2": "2 Cu at 2.62 Å, 8 Zn (2 at 2.63, 4 at 2.71 and 2 at 2.85 Å) and 2 Sc at 2.99 Å [anticuboctahedron]"}, "lowest_mixture_of_other_formulas": [{"formula": "Sc3Zn17", "space_group": "Im-3", "share_of_atoms": 0.529, "formation_energy_eV_per_atom": -0.263, "structure_is_from": "the Materials Project"}, {"formula": "Cu5Zn8", "space_group": "I-43m", "share_of_atoms": 0.433, "formation_energy_eV_per_atom": -0.126, "structure_is_from": "the Materials Project"}, {"formula": "Sc2Zn17", "space_group": "R-3m", "share_of_atoms": 0.037, "formation_energy_eV_per_atom": -0.212, "structure_is_by_analogy": true}], "energy_above_that_mixture_meV_per_atom": 60}, "structure": {"cell": {"a": 8.355, "c": 2.849}, "sites": [["Sc", "1a", 0, 0, 0], ["Cu", "2c", "1/3", "2/3", 0], ["Zn", "3f", 0.5, 0, 0], ["Zn", "6m", 0.1818, 0.3636, 0.5]], "relaxed_in": "r²SCAN", "before_relaxation": {"source": "a calculated one from the Alexandria database", "space_group": "P6/mmm", "cell": {"a": 8.449, "c": 2.926}, "sites": [["Sc", "1a", 0, 0, 0], ["Cu", "2c", "1/3", "2/3", 0], ["Zn", "3f", 0.5, 0, 0], ["Zn", "6m", 0.1819, 0.3638, 0.5]]}}, "notes_on_the_results": {"notes": ["Another structure of this formula, one from Alexandria in space group I4_1/amd, lies 57 meV per atom below the crystal. That structure has a formation energy of −0.198 eV per atom and 14.3 Å³ per atom, and is listed with 24 atoms in its primitive cell. On its own mesh of k-points, that structure's gap is zero in r²SCAN.", "DFT often gives a metal weak moments that the real one lacks, so this one's may not be real."]}, "run_times": {"relaxation_and_ground_state": ["The learned potential PET-MAD, first guess at the structure, which DFT may not use (12 atoms): 15 s on 4 vCPUs (AMD EPYC).", "r²SCAN single point, 8 runs (12 atoms): from 20 s (300 k-points, light settings) to 35 s (612 k-points) on 4 vCPUs (Intel Xeon), summing to 3.6 min.", "r²SCAN single point, 5 runs (spin-polarised): from 8 s (12 atoms, 612 k-points) to 42 s (24 atoms, 216 k-points, light settings) on 16 vCPUs (AMD EPYC), summing to 1.7 min.", "r²SCAN relaxation, 3 runs (12 atoms): from 9 s (612 k-points, 5 steps) to 24 s (325 k-points, spin-polarised, 5 steps) on 16 vCPUs, summing to 44 s.", "r²SCAN single point with band energies (12 atoms, 612 k-points, bands at 138 k-points, spin-polarised): 20 s on 16 vCPUs (AMD EPYC).", "Together these used 60 vCPU-minutes."]}}